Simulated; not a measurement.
{"formula": "CdTe", "space_group": "F-43m", "property": "relaxed structure and ground state", "method": {"name": "RPBE", "program": "dft", "in_general": "The crystal is relaxed with density functional theory in a plane-wave PAW code, using RPBE, a GGA functional, with spin. DFT starts from a learned potential's guess (PET-MAD or PET-OMat) where that lies near the starting structure, and from the starting structure too where the guess goes far. A few collinear magnetic orders are tried wherever a moment survives, and the relaxation keeps the starting symmetry unless such an order lowers it. All this is at 0 K, for perfectly ordered crystals, without zero-point energy, spin–orbit coupling, a Hubbard U or long-range dispersion forces.", "caveats": ["Spin–orbit coupling, which is left out, may narrow this gap. In our tests on 257 tellurides, pooled over methods from PBE and r²SCAN to hybrids and G₀W₀, it took 0.2 eV off the gap in the median, and up to 0.6."]}, "structure": {"cell": {"a": 6.719}, "sites": [["Cd", "4a", 0, 0, 0], ["Te", "4c", 0.25, 0.25, 0.25]], "relaxed_in": "RPBE", "starting_structure": "a measured one from the Crystallography Open Database", "before_relaxation": {"space_group": "F-43m", "cell": {"a": 6.48}, "sites": [["Cd", "4a", 0, 0, 0], ["Te", "4c", 0.25, 0.25, 0.25]]}}, "values": {"volume_Å3_per_atom": 37.91, "density_g_per_cm3": 5.26, "formation_energy_eV_per_atom": -0.507, "band_gap_eV": 0.6, "least_direct_gap_eV": 0.6, "magnetic_order": "none"}, "measured": ["Measured at an unlisted temperature: a = 6.480 Å (Wyckoff, Crystal Structures, volume 1, 1963; COD 9008840). The relaxed volume is 11.5% larger."], "notes_on_the_results": {"notes": ["Relaxed CdTe: space group F-43m, 2 atoms in the primitive cell, 37.91 Å³ per atom, 5.26 g/cm³", "Neighbours: Cd has 4 Te at 2.91 Å [CdTe₄ tetrahedron]. Te has 4 Cd at 2.91 Å.", "Formation energy: −0.507 eV per atom, from hcp Cd (space group P6_3/mmc) and trigonal Te (space group P3_121).", "Magnetism: no moments survive from a start with parallel spins.", "Band gap (RPBE): 0.60 eV, direct, at Γ. Spin–orbit coupling, which is left out, may narrow this gap. In our tests on 257 tellurides, pooled over methods from PBE and r²SCAN to hybrids and G₀W₀, it took 0.2 eV off the gap in the median, and up to 0.6."]}, "run_times": {"this_calculation": ["RPBE single point, 2 runs (2 atoms): 2 s (12×12×12 k-mesh) and 4 s (5×5×5 k-mesh, spin-polarised) on 4 vCPUs (Intel Xeon).", "RPBE relaxation, 2 runs (2 atoms): 2 s (8×8×8 k-mesh, 2 steps) and 8 s (7×7×7 k-mesh, 7 steps) on 4 vCPUs (Intel Xeon).", "RPBE single point with band energies, 2 runs (2 atoms, 7×7×7 k-mesh): 1 s (bands at 2 k-points) and 3 s (bands at 68 k-points) on 4 vCPUs (Intel Xeon).", "Together these used 80 vCPU-seconds."]}}